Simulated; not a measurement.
{"formula": "Ba5Ho8Zn4O21", "space_group": "I4/m", "property": "effective masses", "method": {"name": "r²SCAN without spin–orbit coupling or phonons, as the bare bands' conductivity masses, averaged over each edge's carriers at 300 K", "program": "Our DFT code and BoltzTraP2 26.3.1", "known_error": "We have no test with 4f electrons in the core, and in our tests against HSE06 with spin–orbit coupling, r²SCAN's mean masses were 8% off for the electrons of 12 semiconductors and 13% off for the holes of nine, which were mostly too light."}, "notes": ["A carrier's mass is the harmonic mean over directions.", "The distance to the next band is the least at one k-point, among the states within 0.1 eV of the edge.", "Real 4f levels, which are left out, can lie within the gap, and then take the place of a band edge.", "Coordinates of k are in the reciprocal axes of the conventional cell.", "The remaining notes are on the crystal's structure and ground state.", "Ho is calculated as trivalent, with its 4f electrons held in the core, so their moment and levels are left out. Its PAW file is pslibrary's, regenerated with an added f projector that was set by agreement with VASP.", "The gap in r²SCAN is usually too narrow, but the 4f levels that are left out, above all Pr's and Tb's, can really lie inside a wide gap, and make the real one narrower still."], "structure": {"cell": {"a": 13.69, "c": 5.68}, "sites": [["Ba", "2a", 0, 0, 0], ["Ba", "8h", 0.1395, 0.4645, 0], ["Ho", "8h", 0.1679, 0.7526, 0], ["Ho", "8h", 0.3574, 0.5881, 0], ["Zn", "8h", 0.0405, 0.2503, 0], ["O", "2b", 0, 0, 0.5], ["O", "8h", 0.0378, 0.629, 0], ["O", "16i", 0.0479, 0.8223, 0.2497], ["O", "16i", 0.1478, 0.2579, 0.2474]], "relaxed_in": "r²SCAN", "starting_structure": "a measured one from the Crystallography Open Database"}, "values": {"electron_mass_mₑ": 2.2, "electron_masses_by_direction_mₑ": {"in the ab plane": 5.8, "along c": 1.0}, "electron_density_of_states_mass_mₑ": 3.2, "effective_density_of_conduction_states_at_300_K_per_cm3": 1.5e+20, "conduction_bottom_at": "zone-boundary point k = (0.5, 0.5, 0)", "distance_to_the_next_conduction_band_eV": 0.24, "hole_mass_mₑ": 1.5, "hole_masses_by_direction_mₑ": {"in the ab plane": 5.3, "along c": 0.6}, "hole_density_of_states_mass_mₑ": 2.2, "effective_density_of_valence_states_at_300_K_per_cm3": 8.1e+19, "valence_top_at": "zone-boundary point k = (1, 0, 0)", "distance_to_the_next_valence_band_eV": 0.01}, "ground_state": {"method": "r²SCAN", "program": "our DFT code", "energy_above_hull_meV_per_atom": 0, "magnetic_order_without_4f_moments": "none"}, "run_times": {"this_property": ["Our DFT code, r²SCAN single point with band energies, 5 runs (38 atoms, 24 k-points): from 17 s (bands at 28 k-points) to 76 s (bands at 320 k-points) on 16 vCPUs (AMD EPYC), summing to 4.3 min.", "BoltzTraP2, band interpolation and Boltzmann transport (38 atoms, 8 bands, 374 irreducible k-points): 5 s on 4 vCPUs (AMD EPYC).", "Together these used 69 vCPU-minutes."]}}